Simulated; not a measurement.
{"material": "AuCu on 4H-SiC(000-1)", "family": "contacts to silicon carbide", "design": {"semiconductor": "4H-SiC", "face": "(000-1)", "contact": "AuCu"}, "name": "AuCu on 4H-SiC(000-1)", "semiconductor": "4H-SiC", "semiconductor_face": "(000-1)", "contact": "AuCu", "contact_structure": "relaxed from COD 9004223", "contact_space_group": "P4/mmm", "spin": "none, so any magnetic order is left out", "terminating_element": null, "segregated_element": null, "method": "Periodic cells of alternating semiconductor and contact, each with two interfaces and its own orientation of the contact, which takes the strain. The learned potential PET-MAD chose each cell's endings and arrangement. Our DFT code then relaxed all but the semiconductor's middle in r²SCAN (PAW, 480 eV). A barrier joins r²SCAN's Fermi level to the bulk's HSE06 band edges through the electrostatic potential in that middle, with spin–orbit coupling in the valence edge. It is the named face's, and the interface energy is the mean of that face's and the opposite one's. The interface energy is against the bulk semiconductor and the strained contact, whose strain energy is the learned potential's, at the chemical potentials given, which are in the middle of any range that is left free, and against the pure element for any added atoms. That with no reservoir has each cell at the potentials that favour it least, of those that the two crystals allow. A relaxation has settled once its forces are under 0.12 eV/Å and the next step promises under 0.03 eV, or once they are under 0.35 eV/Å and two steps have gained under 0.03 eV.", "check_against_measurements": {"summary": "This method failed its comparison with measurements on such contacts. Against 8 published barriers of cleanly laid or reacted contacts on bare 6H-SiC, it was 0.39 eV off (root mean square), and 0.18 eV too high on average. Seven more, on oxygen-covered 3C-SiC, were 0.71 eV too low. Over all 15, the difference between two contacts was 0.51 eV off, which is worse than the 0.41 eV of predicting none, and had the right sign in only 12 of 23 pairs that differ by 0.2 eV or more. Most compounds, and interface energies, are unchecked. The calculated gaps are 0.11 to 0.14 eV under the measured ones in Hara's thesis (Kyoto University). So these values are this method's, and aren't known to be a real contact's.", "properties": {}}, "notes": ["on this polar face the barrier is rough, as the potential's slope in the semiconductor's middle is followed in a straight line to the face", "every interface is clean and at 0 K; the search lets the outer 3 to 4 Å of each crystal mix, which for a reactive metal can take up most or all of the contact, as that may be only 11 Å thick", "the search is short and can miss the lowest arrangement, and the barriers have no image lowering or band bending", "the k-mesh is shifted to leave out the zone's centre, so states at a band's very edge aren't sampled; a negative barrier means that the Fermi level lies in the band, and its size is rough", "VASP supplied the band edges' small steps from the k-mesh to the true extrema, and the spin–orbit shift", "the search could add or remove outer atoms, so the element that meets the contact needn't be the one that usually ends this face"], "electron_barrier_eV": 1.38, "hole_barrier_eV": 1.76, "hse06_band_gap_eV": 3.14, "interface_energy_J_per_m2": 1.72, "interface_energy_with_no_reservoir_J_per_m2": 2.04, "values_are": "means over the cells", "cells_without_a_result": 0, "barrier_standard_error_eV": 0.37, "barrier_standard_error_is": "from these cells' scatter", "chemical_potentials_against_the_elements_eV": {"Si": -0.36, "C": -0.36, "Au": -0.06, "Cu": -0.06}, "cells": [{"contact_face": "(110)", "contact_strains_percent": [1.1, -0.3], "area_angstrom2": 57.4, "formula": "C56Au28Cu26Si63", "electron_barrier_eV": 0.91, "hole_barrier_eV": 2.23, "interface_energy_J_per_m2": 1.65, "rough_electron_barrier_at_the_opposite_face_eV": 1.72, "k_mesh": [4, 4, 1], "largest_force_eV_per_angstrom": 0.117, "relaxation_settled": true, "thickest_mixed_layer_angstrom": 0.0, "contact_atoms": 54, "contact_atoms_over_3.6_angstrom_from_the_semiconductors": 37, "structure_from_the_learned_potential": {"lattice_angstrom": [[6.152, 5.327, 0.0], [-7.689, 2.664, 0.0], [-5.39, -1.002, 36.36]], "species": ["Cu", "Cu", "Au", "Au", "Au", "Au", "Cu", "Cu", "Au", "Cu", "Au", "Cu", "Cu", "Au", "Au", "Au", "Si", "Si", "Si", "Si", "Si", "Si", "Si", "C", "C", "C", "C", "C", "C", "C", "Si", "Si", "Si", "Si", "Si", "Si", "Si", "C", "C", "C", "C", "C", "C", "C", "Si", "Si", "Si", "Si", "Si", "Si", "Si", "C", "C", "C", "C", "C", "C", "C", "Si", "Si", "Si", "Si", "Si", "Si", "Si", "C", "C", "C", "C", "C", "C", "C", "Si", "Si", "Si", "Si", "Si", "Si", "Si", "C", "C", "C", "C", "C", "C", "C", "Si", "Si", "Si", "Si", "Si", "Si", "Si", "C", "C", "C", "C", "C", "C", "C", "Si", "Si", "Si", "Si", "Si", "Si", "Si", "C", "C", "C", "C", "C", "C", "C", "Si", "Si", "Si", "Si", "Si", "Si", "Si", "C", "C", "C", "C", "C", "C", "C", "Si", "Si", "Si", "Si", "Si", "Si", "Si", "Au", "Cu", "Au", "Au", "Cu", "Cu", "Au", "Au", "Au", "Cu", "Au", "Cu", "Cu", "Cu", "Au", "Au", "Au", "Au", "Cu", "Cu", "Cu", "Cu", "Au", "Au", "Au", "Au", "Cu", "Cu", "Cu", "Cu", "Au", "Au", "Au", "Au", "Cu", "Cu", "Cu", "Cu"], "cartesian_positions_angstrom": [[-1.997, 3.995, -14.979], [3.409, 3.975, -14.924], [0.672, 4.03, -14.946], [-4.663, 3.967, -14.931], [-2.364, 1.319, -14.925], [-1.574, 6.628, -14.899], [0.32, 1.308, -14.847], [1.1, 6.654, -14.847], [-3.037, 5.293, -12.829], [-3.651, 2.644, -12.803], [-1.067, 2.74, -12.811], [5.02, 5.337, -12.798], [-0.33, 5.265, -12.787], [2.394, 5.331, -12.782], [1.761, 2.627, -12.736], [-6.228, 2.511, -12.658], [-1.518, 7.976, -10.447], [-4.636, 2.651, -10.44], [-0.007, 5.33, -10.417], [-1.516, 2.671, -10.413], [3.053, 5.325, -10.404], [-3.071, 5.336, -10.402], [1.551, 2.667, -10.346], [-1.536, 0.883, -9.811], [-3.078, 3.544, -9.799], [-1.536, 6.218, -9.766], [1.525, 6.22, -9.762], [0.009, 3.56, -9.752], [3.087, 3.56, -9.748], [-6.152, 3.555, -9.745], [-1.533, 0.888, -7.89], [-3.079, 3.55, -7.887], [-1.535, 6.22, -7.875], [1.536, 6.219, -7.871], [0.0, 3.558, -7.864], [3.081, 3.558, -7.86], [-6.152, 3.55, -7.86], [-3.072, 1.777, -7.264], [-1.543, 4.442, -7.258], [-0.003, 1.778, -7.255], [4.618, 4.446, -7.253], [-4.611, 4.441, -7.252], [1.539, 4.444, -7.247], [-0.001, 7.104, -7.246], [-0.002, 1.778, -5.355], [1.538, 4.442, -5.352], [-4.612, 4.44, -5.354], [4.616, 4.444, -5.354], [-3.074, 1.777, -5.359], [-1.54, 4.442, -5.356], [0.0, 7.104, -5.351], [-6.152, 3.554, -4.723], [3.077, 3.553, -4.723], [-3.075, 3.551, -4.723], [-1.538, 6.216, -4.722], [-1.538, 0.89, -4.722], [-0.001, 3.554, -4.724], [1.54, 6.218, -4.722], [-6.152, 3.552, -2.832], [3.076, 3.552, -2.832], [-3.076, 3.552, -2.832], [-1.538, 6.215, -2.832], [-1.538, 0.888, -2.832], [0.0, 3.552, -2.832], [1.538, 6.215, -2.832], [-4.614, 2.664, -2.209], [-3.076, 5.327, -2.209], [-1.538, 2.664, -2.209], [0.0, 5.327, -2.209], [0.0, 0.0, -2.209], [1.538, 2.664, -2.209], [3.076, 5.327, -2.209], [-4.614, 2.664, -0.315], [-3.076, 5.327, -0.315], [-1.538, 2.664, -0.315], [0.0, 5.327, -0.315], [0.0, 0.0, -0.315], [1.538, 2.664, -0.315], [3.076, 5.327, -0.315], [-6.152, 3.552, 0.315], [3.076, 3.552, 0.315], [-3.076, 3.552, 0.315], [-1.538, 6.215, 0.315], [-1.538, 0.888, 0.315], [0.0, 3.552, 0.315], [1.538, 6.215, 0.315], [-6.152, 3.552, 2.203], [3.076, 3.552, 2.203], [-3.076, 3.552, 2.203], [-1.538, 6.215, 2.203], [-1.538, 0.888, 2.203], [0.0, 3.552, 2.203], [1.538, 6.215, 2.203], [0.0, 1.776, 2.826], [1.538, 4.44, 2.826], [-4.614, 4.44, 2.826], [4.614, 4.44, 2.826], [-3.076, 1.776, 2.826], [-1.538, 4.44, 2.826], [0.0, 7.103, 2.826], [0.002, 1.775, 4.716], [1.535, 4.445, 4.725], [-4.619, 4.441, 4.716], [4.611, 4.44, 4.716], [-3.077, 1.773, 4.716], [-1.536, 4.433, 4.71], [0.007, 7.104, 4.715], [-6.154, 3.548, 5.363], [3.069, 3.553, 5.364], [-3.08, 3.548, 5.339], [-1.532, 6.213, 5.326], [-1.536, 0.891, 5.359], [0.0, 3.545, 5.362], [1.541, 6.222, 5.385], [-1.522, 6.204, 7.189], [-3.087, 3.547, 7.21], [-1.532, 0.895, 7.242], [3.062, 3.548, 7.251], [-6.156, 3.543, 7.249], [-0.003, 3.54, 7.249], [1.543, 6.226, 7.29], [-3.073, 5.327, 7.802], [0.01, 5.317, 7.859], [-1.54, 7.961, 7.861], [3.09, 5.325, 7.876], [-1.562, 2.676, 7.883], [1.523, 2.649, 7.899], [-4.612, 2.687, 7.907], [-2.697, 5.298, 9.627], [3.384, 5.426, 9.723], [-0.264, 5.101, 9.718], [-1.765, 7.734, 9.732], [-1.668, 2.998, 9.769], [1.66, 2.398, 9.788], [-4.668, 3.069, 9.788], [1.742, 4.394, 11.144], [-3.239, 1.813, 11.191], [-0.256, 1.676, 11.219], [0.048, 6.979, 11.243], [4.441, 4.014, 11.353], [-3.291, 4.217, 11.53], [-1.608, 5.591, 13.181], [3.78, 5.665, 13.233], [-4.684, 2.994, 13.302], [-1.953, 2.932, 13.27], [0.718, 3.025, 13.374], [0.318, 0.263, 13.356], [1.078, 5.68, 13.372], [3.367, 3.007, 13.373], [-0.828, 1.64, 15.343], [2.242, 4.34, 15.366], [-3.124, 4.303, 15.315], [-0.073, 6.975, 15.361], [-3.514, 1.649, 15.332], [-0.474, 4.339, 15.328], [1.874, 1.644, 15.35], [4.934, 4.308, 15.294], [3.784, 5.642, 17.373], [0.699, 2.993, 17.368], [-4.665, 2.977, 17.379], [-1.613, 5.648, 17.37], [1.088, 5.647, 17.39], [-1.992, 2.988, 17.364], [0.325, 0.321, 17.387], [3.397, 2.976, 17.364], [2.241, 4.309, 19.425], [-0.845, 1.669, 19.391], [-0.053, 6.958, 19.409], [-3.143, 4.324, 19.414], [-0.445, 4.311, 19.422], [-3.526, 1.647, 19.425], [4.935, 4.317, 19.404], [1.847, 1.656, 19.383]]}, "structure_relaxed_in_r2scan": {"lattice_angstrom": [[6.152, 5.327, 0.0], [-7.689, 2.664, 0.0], [-5.37, -1.064, 36.266]], "species": ["Cu", "Cu", "Au", "Au", "Au", "Au", "Cu", "Cu", "Au", "Cu", "Au", "Cu", "Cu", "Au", "Au", "Au", "Si", "Si", "Si", "Si", "Si", "Si", "Si", "C", "C", "C", "C", "C", "C", "C", "Si", "Si", "Si", "Si", "Si", "Si", "Si", "C", "C", "C", "C", "C", "C", "C", "Si", "Si", "Si", "Si", "Si", "Si", "Si", "C", "C", "C", "C", "C", "C", "C", "Si", "Si", "Si", "Si", "Si", "Si", "Si", "C", "C", "C", "C", "C", "C", "C", "Si", "Si", "Si", "Si", "Si", "Si", "Si", "C", "C", "C", "C", "C", "C", "C", "Si", "Si", "Si", "Si", "Si", "Si", "Si", "C", "C", "C", "C", "C", "C", "C", "Si", "Si", "Si", "Si", "Si", "Si", "Si", "C", "C", "C", "C", "C", "C", "C", "Si", "Si", "Si", "Si", "Si", "Si", "Si", "C", "C", "C", "C", "C", "C", "C", "Si", "Si", "Si", "Si", "Si", "Si", "Si", "Au", "Cu", "Au", "Au", "Cu", "Cu", "Au", "Au", "Au", "Cu", "Au", "Cu", "Cu", "Cu", "Au", "Au", "Au", "Au", "Cu", "Cu", "Cu", "Cu", "Au", "Au", "Au", "Au", "Cu", "Cu", "Cu", "Cu", "Au", "Au", "Au", "Au", "Cu", "Cu", "Cu", "Cu"], "cartesian_positions_angstrom": [[-1.986, 4.057, -14.938], [3.402, 4.022, -14.886], [0.673, 4.101, -14.9], [-4.644, 4.002, -14.874], [-2.376, 1.374, -14.864], [-1.575, 6.69, -14.854], [0.322, 1.368, -14.798], [1.104, 6.707, -14.794], [-3.054, 5.354, -12.802], [-3.678, 2.688, -12.74], [-1.088, 2.772, -12.773], [5.021, 5.39, -12.745], [-0.341, 5.305, -12.76], [2.403, 5.347, -12.749], [1.731, 2.659, -12.729], [-6.25, 2.548, -12.613], [-1.512, 7.97, -10.443], [-4.636, 2.645, -10.439], [-0.004, 5.328, -10.434], [-1.524, 2.673, -10.414], [3.05, 5.325, -10.413], [-3.071, 5.34, -10.408], [1.547, 2.665, -10.352], [-1.537, 0.886, -9.816], [-3.078, 3.553, -9.797], [-1.536, 6.215, -9.761], [1.528, 6.218, -9.754], [0.008, 3.556, -9.754], [3.086, 3.558, -9.751], [-6.15, 3.559, -9.742], [-1.536, 0.888, -7.896], [-3.078, 3.55, -7.891], [-1.534, 6.219, -7.879], [1.532, 6.216, -7.875], [0.002, 3.559, -7.871], [3.084, 3.557, -7.867], [-6.152, 3.552, -7.863], [-3.076, 1.776, -7.256], [-1.542, 4.441, -7.251], [-0.005, 1.778, -7.249], [4.62, 4.447, -7.244], [-4.611, 4.44, -7.246], [1.542, 4.44, -7.239], [0.0, 7.105, -7.236], [-0.001, 1.777, -5.356], [1.537, 4.44, -5.351], [-4.611, 4.439, -5.354], [4.614, 4.443, -5.353], [-3.073, 1.776, -5.359], [-1.542, 4.441, -5.358], [-0.0, 7.102, -5.349], [-6.152, 3.553, -4.717], [3.076, 3.551, -4.717], [-3.076, 3.55, -4.718], [-1.54, 6.215, -4.716], [-1.536, 0.89, -4.716], [-0.004, 3.553, -4.718], [1.54, 6.216, -4.717], [-6.152, 3.552, -2.832], [3.076, 3.552, -2.832], [-3.076, 3.552, -2.832], [-1.538, 6.215, -2.832], [-1.538, 0.888, -2.832], [0.0, 3.552, -2.832], [1.538, 6.215, -2.832], [-4.614, 2.664, -2.209], [-3.076, 5.327, -2.209], [-1.538, 2.664, -2.209], [0.0, 5.327, -2.209], [0.0, 0.0, -2.209], [1.538, 2.664, -2.209], [3.076, 5.327, -2.209], [-4.614, 2.664, -0.315], [-3.076, 5.327, -0.315], [-1.538, 2.664, -0.315], [0.0, 5.327, -0.315], [0.0, 0.0, -0.315], [1.538, 2.664, -0.315], [3.076, 5.327, -0.315], [-6.152, 3.552, 0.315], [3.076, 3.552, 0.315], [-3.076, 3.552, 0.315], [-1.538, 6.215, 0.315], [-1.538, 0.888, 0.315], [0.0, 3.552, 0.315], [1.538, 6.215, 0.315], [-6.152, 3.552, 2.203], [3.076, 3.552, 2.203], [-3.076, 3.552, 2.203], [-1.538, 6.215, 2.203], [-1.538, 0.888, 2.203], [0.0, 3.552, 2.203], [1.538, 6.215, 2.203], [0.0, 1.776, 2.826], [1.538, 4.44, 2.826], [-4.614, 4.44, 2.826], [4.614, 4.44, 2.826], [-3.076, 1.776, 2.826], [-1.538, 4.44, 2.826], [0.0, 7.103, 2.826], [0.004, 1.778, 4.717], [1.536, 4.442, 4.734], [-4.62, 4.44, 4.718], [4.611, 4.438, 4.716], [-3.074, 1.771, 4.714], [-1.536, 4.436, 4.713], [0.008, 7.103, 4.717], [-6.156, 3.547, 5.36], [3.075, 3.549, 5.368], [-3.08, 3.546, 5.33], [-1.533, 6.217, 5.327], [-1.529, 0.889, 5.343], [-0.006, 3.549, 5.371], [1.545, 6.223, 5.376], [-1.524, 6.217, 7.196], [-3.087, 3.548, 7.2], [-1.538, 0.888, 7.221], [3.077, 3.544, 7.266], [-6.164, 3.547, 7.248], [-0.008, 3.555, 7.268], [1.546, 6.23, 7.284], [-3.053, 5.313, 7.819], [0.009, 5.342, 7.869], [-1.552, 7.976, 7.868], [3.093, 5.325, 7.866], [-1.573, 2.66, 7.867], [1.521, 2.656, 7.886], [-4.614, 2.694, 7.899], [-2.611, 5.222, 9.644], [3.399, 5.486, 9.711], [-0.262, 5.215, 9.733], [-1.801, 7.79, 9.751], [-1.834, 2.728, 9.768], [1.661, 2.422, 9.757], [-4.659, 3.109, 9.772], [1.707, 4.416, 11.081], [-3.395, 1.732, 11.282], [-0.193, 1.78, 11.21], [0.032, 7.095, 11.268], [4.367, 3.987, 11.284], [-3.245, 4.153, 11.524], [-1.612, 5.625, 13.171], [3.797, 5.628, 13.239], [-4.657, 3.003, 13.334], [-1.896, 2.916, 13.258], [0.791, 3.021, 13.402], [0.328, 0.307, 13.362], [1.075, 5.672, 13.361], [3.411, 2.978, 13.36], [-0.813, 1.642, 15.339], [2.288, 4.343, 15.358], [-3.075, 4.3, 15.305], [-0.056, 6.985, 15.342], [-3.488, 1.643, 15.337], [-0.44, 4.346, 15.307], [1.904, 1.648, 15.377], [4.968, 4.312, 15.293], [3.816, 5.635, 17.37], [0.718, 2.999, 17.353], [-4.638, 2.969, 17.367], [-1.584, 5.655, 17.352], [1.118, 5.645, 17.367], [-1.961, 2.994, 17.35], [0.358, 0.327, 17.383], [3.414, 2.965, 17.357], [2.262, 4.306, 19.398], [-0.826, 1.671, 19.365], [-0.022, 6.941, 19.388], [-3.119, 4.325, 19.378], [-0.426, 4.311, 19.392], [-3.498, 1.646, 19.412], [4.968, 4.311, 19.375], [1.862, 1.651, 19.35]]}}, {"contact_face": "(110)", "contact_strains_percent": [5.3, -4.4], "area_angstrom2": 57.4, "formula": "C56Au29Cu25Si63", "electron_barrier_eV": 1.11, "hole_barrier_eV": 2.02, "interface_energy_J_per_m2": 1.62, "rough_electron_barrier_at_the_opposite_face_eV": 1.68, "k_mesh": [6, 4, 1], "largest_force_eV_per_angstrom": 0.111, "relaxation_settled": true, "thickest_mixed_layer_angstrom": 0.0, "contact_atoms": 54, "contact_atoms_over_3.6_angstrom_from_the_semiconductors": 38, "structure_from_the_learned_potential": {"lattice_angstrom": [[4.614, 2.664, 0.0], [-7.689, 7.991, 0.0], [4.812, -2.444, 36.603]], "species": ["Au", "Cu", "Cu", "Au", "Au", "Au", "Cu", "Cu", "Cu", "Au", "Au", "Cu", "Au", "Au", "Au", "Au", "Si", "Si", "Si", "Si", "Si", "Si", "Si", "C", "C", "C", "C", "C", "C", "C", "Si", "Si", "Si", "Si", "Si", "Si", "Si", "C", "C", "C", "C", "C", "C", "C", "Si", "Si", "Si", "Si", "Si", "Si", "Si", "C", "C", "C", "C", "C", "C", "C", "Si", "Si", "Si", "Si", "Si", "Si", "Si", "C", "C", "C", "C", "C", "C", "C", "Si", "Si", "Si", "Si", "Si", "Si", "Si", "C", "C", "C", "C", "C", "C", "C", "Si", "Si", "Si", "Si", "Si", "Si", "Si", "C", "C", "C", "C", "C", "C", "C", "Si", "Si", "Si", "Si", "Si", "Si", "Si", "C", "C", "C", "C", "C", "C", "C", "Si", "Si", "Si", "Si", "Si", "Si", "Si", "C", "C", "C", "C", "C", "C", "C", "Si", "Si", "Si", "Si", "Si", "Si", "Si", "Cu", "Cu", "Au", "Au", "Au", "Cu", "Au", "Au", "Au", "Au", "Cu", "Cu", "Cu", "Cu", "Au", "Au", "Au", "Au", "Cu", "Cu", "Cu", "Cu", "Au", "Au", "Au", "Au", "Cu", "Cu", "Cu", "Cu", "Au", "Au", "Au", "Au", "Cu", "Cu", "Cu", "Cu"], "cartesian_positions_angstrom": [[-0.678, 1.313, -15.191], [-4.542, 5.36, -15.03], [-1.239, 4.108, -14.96], [-2.196, 6.641, -15.015], [-5.607, 7.872, -15.016], [1.023, 5.46, -14.997], [-3.299, 9.156, -14.964], [1.613, 2.671, -14.984], [-3.966, 7.315, -12.89], [-1.519, 8.363, -12.845], [-3.004, 4.936, -12.845], [-0.538, 5.973, -12.832], [0.079, 0.131, -12.774], [-1.462, 2.544, -12.781], [2.388, 1.483, -12.653], [0.873, 3.827, -12.66], [0.011, 5.318, -10.453], [-4.599, 8.022, -10.452], [-3.074, 5.316, -10.425], [-1.538, 8.015, -10.422], [1.552, 2.673, -10.392], [-7.683, 8.002, -10.36], [-1.533, 2.658, -10.361], [-1.536, 6.221, -9.811], [-4.605, 6.23, -9.799], [-3.08, 3.543, -9.77], [-3.074, 8.888, -9.763], [-6.145, 8.884, -9.745], [-0.001, 3.552, -9.745], [3.078, 3.552, -9.739], [-1.536, 6.217, -7.896], [-4.613, 6.223, -7.892], [-3.081, 3.552, -7.875], [-3.077, 8.88, -7.87], [-6.148, 8.882, -7.856], [0.0, 3.555, -7.856], [3.075, 3.553, -7.849], [-0.004, 7.109, -7.267], [-3.074, 7.103, -7.265], [-1.542, 4.446, -7.259], [-6.15, 7.103, -7.254], [1.536, 4.444, -7.243], [-4.611, 9.768, -7.24], [0.0, 1.778, -7.241], [0.001, 1.778, -5.346], [-6.15, 7.103, -5.354], [-4.612, 9.767, -5.346], [-0.002, 7.107, -5.361], [-3.074, 7.102, -5.36], [1.537, 4.444, -5.348], [-1.541, 4.444, -5.357], [1.538, 0.887, -4.72], [-4.612, 6.216, -4.725], [-3.074, 8.878, -4.723], [-3.078, 3.556, -4.724], [-1.537, 6.218, -4.725], [3.075, 3.553, -4.719], [-0.003, 3.555, -4.721], [1.538, 0.888, -2.832], [-4.614, 6.215, -2.832], [-3.076, 8.879, -2.832], [-3.076, 3.552, -2.832], [-1.538, 6.215, -2.832], [3.076, 3.552, -2.832], [0.0, 3.552, -2.832], [-4.614, 7.991, -2.209], [-3.076, 5.327, -2.209], [-1.538, 7.991, -2.209], [-1.538, 2.664, -2.209], [0.0, 5.327, -2.209], [0.0, 0.0, -2.209], [1.538, 2.664, -2.209], [-4.614, 7.991, -0.315], [-3.076, 5.327, -0.315], [-1.538, 7.991, -0.315], [-1.538, 2.664, -0.315], [0.0, 5.327, -0.315], [0.0, 0.0, -0.315], [1.538, 2.664, -0.315], [1.538, 0.888, 0.315], [-4.614, 6.215, 0.315], [-3.076, 8.879, 0.315], [-3.076, 3.552, 0.315], [-1.538, 6.215, 0.315], [3.076, 3.552, 0.315], [0.0, 3.552, 0.315], [1.538, 0.888, 2.203], [-4.614, 6.215, 2.203], [-3.076, 8.879, 2.203], [-3.076, 3.552, 2.203], [-1.538, 6.215, 2.203], [3.076, 3.552, 2.203], [0.0, 3.552, 2.203], [0.0, 1.776, 2.826], [-6.152, 7.103, 2.826], [-4.614, 9.767, 2.826], [0.0, 7.103, 2.826], [-3.076, 7.103, 2.826], [1.538, 4.44, 2.826], [-1.538, 4.44, 2.826], [0.001, 1.78, 4.706], [-6.146, 7.099, 4.72], [-4.608, 9.759, 4.706], [0.006, 7.109, 4.729], [-3.079, 7.102, 4.72], [1.53, 4.441, 4.717], [-1.542, 4.438, 4.717], [1.54, 0.885, 5.337], [-4.611, 6.222, 5.398], [-3.069, 8.873, 5.359], [-3.074, 3.548, 5.379], [-1.537, 6.219, 5.342], [3.077, 3.548, 5.313], [-0.014, 3.554, 5.364], [3.071, 3.53, 7.171], [-1.532, 6.217, 7.21], [1.531, 0.892, 7.209], [-3.063, 8.875, 7.244], [-0.022, 3.544, 7.256], [-3.07, 3.536, 7.279], [-4.604, 6.229, 7.313], [1.52, 2.67, 7.79], [-7.682, 7.985, 7.831], [-3.051, 5.319, 7.887], [-0.011, 5.33, 7.884], [-1.528, 7.985, 7.904], [-1.543, 2.607, 7.889], [-4.612, 8.036, 7.907], [1.789, 2.662, 9.65], [4.324, 2.695, 9.698], [-2.732, 5.564, 9.732], [-1.571, 2.104, 9.727], [-4.792, 8.536, 9.749], [-0.257, 5.478, 9.759], [-1.628, 7.62, 9.771], [0.334, 1.742, 11.193], [1.197, 4.392, 11.207], [-1.449, 3.883, 11.293], [-4.299, 4.756, 11.306], [-2.916, 8.91, 11.364], [-5.202, 7.352, 11.601], [2.809, 4.241, 13.234], [-0.565, 5.599, 13.334], [-6.932, 8.258, 13.351], [-3.4, 6.756, 13.338], [0.429, 3.068, 13.31], [-1.242, 8.285, 13.372], [-4.598, 9.467, 13.322], [-2.814, 4.118, 13.496], [-1.142, 3.534, 15.45], [1.721, 2.199, 15.428], [-4.379, 4.856, 15.421], [-2.907, 8.856, 15.359], [1.166, 4.876, 15.298], [-0.618, 0.871, 15.5], [-2.03, 6.157, 15.486], [-5.198, 7.515, 15.252], [2.495, 4.234, 17.535], [-6.636, 8.166, 17.424], [-0.384, 5.483, 17.45], [-3.705, 6.889, 17.393], [0.254, 2.797, 17.571], [-4.364, 9.566, 17.456], [-2.77, 4.271, 17.438], [-1.36, 8.139, 17.408], [1.899, 2.234, 19.566], [-2.78, 8.889, 19.498], [-1.378, 3.52, 19.55], [-4.416, 4.85, 19.481], [-0.405, 0.9, 19.536], [-5.127, 7.574, 19.485], [0.933, 4.846, 19.647], [-2.077, 6.172, 19.365]]}, "structure_relaxed_in_r2scan": {"lattice_angstrom": [[4.614, 2.664, 0.0], [-7.689, 7.991, 0.0], [4.789, -2.465, 36.536]], "species": ["Au", "Cu", "Cu", "Au", "Au", "Au", "Cu", "Cu", "Cu", "Au", "Au", "Cu", "Au", "Au", "Au", "Au", "Si", "Si", "Si", "Si", "Si", "Si", "Si", "C", "C", "C", "C", "C", "C", "C", "Si", "Si", "Si", "Si", "Si", "Si", "Si", "C", "C", "C", "C", "C", "C", "C", "Si", "Si", "Si", "Si", "Si", "Si", "Si", "C", "C", "C", "C", "C", "C", "C", "Si", "Si", "Si", "Si", "Si", "Si", "Si", "C", "C", "C", "C", "C", "C", "C", "Si", "Si", "Si", "Si", "Si", "Si", "Si", "C", "C", "C", "C", "C", "C", "C", "Si", "Si", "Si", "Si", "Si", "Si", "Si", "C", "C", "C", "C", "C", "C", "C", "Si", "Si", "Si", "Si", "Si", "Si", "Si", "C", "C", "C", "C", "C", "C", "C", "Si", "Si", "Si", "Si", "Si", "Si", "Si", "C", "C", "C", "C", "C", "C", "C", "Si", "Si", "Si", "Si", "Si", "Si", "Si", "Cu", "Cu", "Au", "Au", "Au", "Cu", "Au", "Au", "Au", "Au", "Cu", "Cu", "Cu", "Cu", "Au", "Au", "Au", "Au", "Cu", "Cu", "Cu", "Cu", "Au", "Au", "Au", "Au", "Cu", "Cu", "Cu", "Cu", "Au", "Au", "Au", "Au", "Cu", "Cu", "Cu", "Cu"], "cartesian_positions_angstrom": [[-0.636, 1.321, -15.164], [-4.536, 5.387, -15.014], [-1.224, 4.112, -14.894], [-2.168, 6.634, -14.949], [-5.648, 7.884, -14.963], [1.034, 5.475, -14.932], [-3.312, 9.125, -14.891], [1.646, 2.69, -14.967], [-3.965, 7.336, -12.83], [-1.492, 8.344, -12.806], [-3.044, 4.932, -12.806], [-0.56, 5.905, -12.773], [0.11, 0.123, -12.756], [-1.48, 2.528, -12.767], [2.405, 1.499, -12.624], [0.87, 3.789, -12.625], [0.011, 5.314, -10.458], [-4.6, 8.019, -10.464], [-3.081, 5.32, -10.43], [-1.54, 8.009, -10.426], [1.549, 2.673, -10.412], [-7.692, 7.993, -10.373], [-1.541, 2.66, -10.377], [-1.542, 6.221, -9.808], [-4.612, 6.226, -9.794], [-3.082, 3.548, -9.769], [-3.074, 8.884, -9.76], [-6.153, 8.882, -9.756], [-0.007, 3.548, -9.748], [3.075, 3.553, -9.743], [-1.538, 6.218, -7.902], [-4.613, 6.223, -7.898], [-3.081, 3.552, -7.884], [-3.077, 8.879, -7.879], [-6.151, 8.881, -7.869], [-0.002, 3.554, -7.866], [3.075, 3.554, -7.862], [-0.004, 7.108, -7.261], [-3.075, 7.103, -7.256], [-1.542, 4.446, -7.254], [-6.15, 7.104, -7.25], [1.535, 4.443, -7.24], [-4.613, 9.767, -7.239], [0.0, 1.778, -7.237], [0.0, 1.777, -5.35], [-6.15, 7.103, -5.358], [-4.613, 9.767, -5.352], [-0.002, 7.106, -5.364], [-3.075, 7.102, -5.362], [1.537, 4.442, -5.352], [-1.54, 4.443, -5.36], [1.538, 0.888, -4.716], [-4.613, 6.216, -4.721], [-3.075, 8.878, -4.719], [-3.078, 3.554, -4.72], [-1.537, 6.217, -4.721], [3.076, 3.553, -4.715], [-0.002, 3.554, -4.718], [1.538, 0.888, -2.832], [-4.614, 6.215, -2.832], [-3.076, 8.879, -2.832], [-3.076, 3.552, -2.832], [-1.538, 6.215, -2.832], [3.076, 3.552, -2.832], [0.0, 3.552, -2.832], [-4.614, 7.991, -2.209], [-3.076, 5.327, -2.209], [-1.538, 7.991, -2.209], [-1.538, 2.664, -2.209], [0.0, 5.327, -2.209], [0.0, 0.0, -2.209], [1.538, 2.664, -2.209], [-4.614, 7.991, -0.315], [-3.076, 5.327, -0.315], [-1.538, 7.991, -0.315], [-1.538, 2.664, -0.315], [0.0, 5.327, -0.315], [0.0, 0.0, -0.315], [1.538, 2.664, -0.315], [1.538, 0.888, 0.315], [-4.614, 6.215, 0.315], [-3.076, 8.879, 0.315], [-3.076, 3.552, 0.315], [-1.538, 6.215, 0.315], [3.076, 3.552, 0.315], [0.0, 3.552, 0.315], [1.538, 0.888, 2.203], [-4.614, 6.215, 2.203], [-3.076, 8.879, 2.203], [-3.076, 3.552, 2.203], [-1.538, 6.215, 2.203], [3.076, 3.552, 2.203], [0.0, 3.552, 2.203], [0.0, 1.776, 2.826], [-6.152, 7.103, 2.826], [-4.614, 9.767, 2.826], [0.0, 7.103, 2.826], [-3.076, 7.103, 2.826], [1.538, 4.44, 2.826], [-1.538, 4.44, 2.826], [0.004, 1.779, 4.712], [-6.145, 7.097, 4.724], [-4.607, 9.758, 4.71], [0.007, 7.11, 4.732], [-3.078, 7.103, 4.724], [1.53, 4.441, 4.721], [-1.541, 4.436, 4.722], [1.542, 0.883, 5.336], [-4.609, 6.222, 5.393], [-3.069, 8.873, 5.358], [-3.074, 3.547, 5.376], [-1.536, 6.218, 5.336], [3.079, 3.547, 5.309], [-0.011, 3.552, 5.364], [3.075, 3.534, 7.168], [-1.527, 6.216, 7.205], [1.538, 0.892, 7.214], [-3.059, 8.876, 7.25], [-0.014, 3.544, 7.268], [-3.07, 3.536, 7.284], [-4.598, 6.23, 7.318], [1.532, 2.668, 7.79], [-7.678, 7.988, 7.822], [-3.042, 5.321, 7.878], [-0.012, 5.33, 7.884], [-1.523, 7.983, 7.894], [-1.54, 2.607, 7.884], [-4.607, 8.033, 7.913], [1.818, 2.641, 9.65], [4.327, 2.718, 9.687], [-2.731, 5.57, 9.729], [-1.587, 2.108, 9.725], [-4.781, 8.536, 9.762], [-0.238, 5.469, 9.773], [-1.642, 7.622, 9.758], [0.309, 1.768, 11.17], [1.209, 4.348, 11.182], [-1.455, 3.896, 11.29], [-4.337, 4.795, 11.297], [-2.878, 8.958, 11.343], [-5.168, 7.412, 11.66], [2.807, 4.276, 13.24], [-0.575, 5.626, 13.339], [-6.973, 8.287, 13.348], [-3.372, 6.766, 13.373], [0.445, 3.089, 13.287], [-1.242, 8.31, 13.358], [-4.6, 9.476, 13.318], [-2.824, 4.151, 13.494], [-1.12, 3.521, 15.432], [1.689, 2.205, 15.421], [-4.416, 4.86, 15.413], [-2.902, 8.853, 15.345], [1.171, 4.895, 15.26], [-0.638, 0.847, 15.536], [-2.028, 6.118, 15.54], [-5.203, 7.538, 15.197], [2.445, 4.24, 17.545], [-6.616, 8.138, 17.417], [-0.322, 5.444, 17.459], [-3.77, 6.892, 17.37], [0.224, 2.752, 17.591], [-4.368, 9.587, 17.43], [-2.753, 4.303, 17.403], [-1.391, 8.087, 17.424], [1.914, 2.215, 19.562], [-2.808, 8.885, 19.486], [-1.433, 3.514, 19.545], [-4.394, 4.832, 19.468], [-0.402, 0.901, 19.522], [-5.143, 7.552, 19.49], [0.904, 4.807, 19.693], [-2.071, 6.183, 19.292]]}}, {"contact_face": "(100)", "contact_strains_percent": [6.6, 1.9], "area_angstrom2": 65.5, "formula": "C64Au31Cu30Si69", "electron_barrier_eV": 2.11, "hole_barrier_eV": 1.02, "interface_energy_J_per_m2": 1.88, "rough_electron_barrier_at_the_opposite_face_eV": 1.58, "k_mesh": [4, 4, 1], "largest_force_eV_per_angstrom": 0.115, "relaxation_settled": true, "thickest_mixed_layer_angstrom": 0.0, "contact_atoms": 61, "contact_atoms_over_3.6_angstrom_from_the_semiconductors": 43, "structure_from_the_learned_potential": {"lattice_angstrom": [[6.152, 0.0, 0.0], [0.0, 10.655, 0.0], [2.633, 3.469, 35.934]], "species": ["Au", "Au", "Au", "Au", "Au", "Au", "Cu", "Cu", "Cu", "Cu", "Cu", "Cu", "Au", "Au", "Au", "Au", "Au", "Au", "Au", "Si", "Si", "Si", "Si", "Si", "Si", "Si", "Si", "C", "C", "C", "C", "C", "C", "C", "C", "Si", "Si", "Si", "Si", "Si", "Si", "Si", "Si", "C", "C", "C", "C", "C", "C", "C", "C", "Si", "Si", "Si", "Si", "Si", "Si", "Si", "Si", "C", "C", "C", "C", "C", "C", "C", "C", "Si", "Si", "Si", "Si", "Si", "Si", "Si", "Si", "C", "C", "C", "C", "C", "C", "C", "C", "Si", "Si", "Si", "Si", "Si", "Si", "Si", "Si", "C", "C", "C", "C", "C", "C", "C", "C", "Si", "Si", "Si", "Si", "Si", "Si", "Si", "Si", "C", "C", "C", "C", "C", "C", "C", "C", "Si", "Si", "Si", "Si", "Si", "Si", "Si", "Si", "C", "C", "C", "C", "C", "C", "C", "C", "Si", "Si", "Si", "Si", "Si", "Si", "Si", "Si", "C", "C", "C", "C", "C", "C", "C", "C", "Si", "Si", "Si", "Si", "Si", "Cu", "Cu", "Cu", "Cu", "Cu", "Cu", "Au", "Au", "Au", "Au", "Au", "Au", "Cu", "Cu", "Cu", "Cu", "Cu", "Cu", "Au", "Au", "Au", "Au", "Au", "Au", "Cu", "Cu", "Cu", "Cu", "Cu", "Cu", "Au", "Au", "Au", "Au", "Au", "Au", "Cu", "Cu", "Cu", "Cu", "Cu", "Cu"], "cartesian_positions_angstrom": [[5.005, 5.357, -15.764], [4.946, 1.917, -15.689], [4.927, 8.902, -15.628], [1.911, 5.425, -15.665], [1.907, 1.767, -15.514], [1.9, 8.99, -15.448], [0.363, 3.673, -14.483], [0.254, 7.088, -14.445], [3.513, 3.708, -14.454], [0.048, 0.103, -14.373], [3.601, 7.011, -14.382], [3.597, 0.106, -14.211], [4.905, 2.167, -12.857], [5.339, 5.313, -12.826], [4.876, 8.695, -12.8], [2.256, 5.296, -12.801], [1.87, 2.546, -12.758], [1.876, 7.999, -12.723], [1.674, 10.588, -12.459], [4.648, 2.637, -10.473], [6.096, 5.327, -10.463], [4.632, 8.057, -10.439], [3.03, 5.327, -10.443], [0.069, 10.64, -10.398], [1.568, 2.667, -10.37], [1.558, 7.976, -10.343], [3.024, 10.644, -10.356], [4.622, 0.852, -9.828], [4.571, 6.251, -9.824], [0.007, 3.551, -9.803], [3.119, 3.552, -9.794], [1.494, 6.196, -9.77], [0.031, 8.882, -9.741], [3.084, 8.883, -9.728], [1.539, 0.919, -9.671], [4.601, 6.228, -7.905], [0.001, 3.556, -7.896], [3.094, 3.556, -7.891], [4.619, 0.882, -7.889], [1.524, 6.206, -7.876], [0.007, 8.884, -7.853], [3.079, 8.882, -7.845], [1.537, 0.896, -7.815], [4.62, 4.453, -7.274], [1.544, 4.43, -7.267], [6.14, 7.102, -7.259], [3.064, 7.099, -7.258], [3.091, 1.782, -7.254], [6.139, 1.786, -7.251], [4.619, 9.772, -7.245], [1.541, 9.77, -7.229], [3.073, 7.1, -5.356], [4.616, 9.77, -5.346], [3.084, 1.781, -5.352], [4.616, 4.446, -5.365], [-0.005, 7.102, -5.357], [1.54, 9.767, -5.34], [-0.006, 1.782, -5.351], [1.54, 4.438, -5.361], [4.611, 6.217, -4.724], [0.001, 8.878, -4.72], [4.615, 0.889, -4.718], [-0.0, 3.556, -4.727], [1.535, 6.214, -4.727], [3.078, 8.877, -4.721], [1.539, 0.894, -4.725], [3.08, 3.556, -4.728], [4.614, 6.215, -2.832], [0.0, 8.879, -2.832], [4.614, 0.888, -2.832], [0.0, 3.552, -2.832], [1.538, 6.215, -2.832], [3.076, 8.879, -2.832], [1.538, 0.888, -2.832], [3.076, 3.552, -2.832], [6.152, 5.327, -2.209], [1.538, 7.991, -2.209], [0.0, 0.0, -2.209], [1.538, 2.664, -2.209], [3.076, 5.327, -2.209], [4.614, 7.991, -2.209], [3.076, 10.655, -2.209], [4.614, 2.664, -2.209], [6.152, 5.327, -0.315], [1.538, 7.991, -0.315], [0.0, 0.0, -0.315], [1.538, 2.664, -0.315], [3.076, 5.327, -0.315], [4.614, 7.991, -0.315], [3.076, 10.655, -0.315], [4.614, 2.664, -0.315], [4.614, 6.215, 0.315], [0.0, 8.879, 0.315], [4.614, 0.888, 0.315], [0.0, 3.552, 0.315], [1.538, 6.215, 0.315], [3.076, 8.879, 0.315], [1.538, 0.888, 0.315], [3.076, 3.552, 0.315], [4.614, 6.215, 2.203], [0.0, 8.879, 2.203], [4.614, 0.888, 2.203], [0.0, 3.552, 2.203], [1.538, 6.215, 2.203], [3.076, 8.879, 2.203], [1.538, 0.888, 2.203], [3.076, 3.552, 2.203], [3.076, 7.103, 2.826], [4.614, 9.767, 2.826], [3.076, 1.776, 2.826], [4.614, 4.44, 2.826], [0.0, 7.103, 2.826], [1.538, 9.767, 2.826], [0.0, 1.776, 2.826], [1.538, 4.44, 2.826], [3.076, 7.108, 4.718], [4.615, 9.781, 4.721], [3.072, 1.761, 4.749], [4.609, 4.43, 4.719], [0.006, 7.106, 4.724], [1.534, 9.786, 4.726], [0.003, 1.762, 4.743], [1.541, 4.434, 4.724], [4.613, 6.214, 5.343], [-0.004, 8.879, 5.337], [4.615, 0.883, 5.386], [-0.004, 3.554, 5.327], [1.547, 6.214, 5.368], [3.075, 8.883, 5.321], [1.535, 0.884, 5.392], [3.075, 3.55, 5.357], [3.073, 8.929, 7.197], [4.62, 6.213, 7.226], [0.025, 3.532, 7.208], [6.143, 8.92, 7.226], [1.554, 6.216, 7.272], [3.048, 3.513, 7.266], [4.617, 0.844, 7.344], [1.53, 0.877, 7.375], [1.539, 8.011, 7.801], [4.599, 7.995, 7.808], [0.012, 5.334, 7.831], [4.621, 2.665, 7.842], [1.518, 2.672, 7.866], [3.094, 5.31, 7.879], [3.074, 10.634, 7.914], [6.15, 10.624, 7.924], [1.618, 8.401, 9.616], [4.876, 2.912, 9.676], [4.455, 8.151, 9.66], [5.943, 5.124, 9.7], [3.416, 5.149, 9.736], [1.108, 3.035, 9.791], [0.052, 10.293, 9.919], [3.084, 10.326, 9.926], [0.059, 7.161, 10.904], [2.878, 7.041, 10.986], [3.111, 3.281, 11.083], [4.704, 1.309, 11.518], [1.468, 1.448, 11.868], [1.337, 5.025, 11.794], [4.583, 9.073, 11.96], [1.498, 9.194, 12.0], [4.565, 5.415, 12.201], [6.061, 3.381, 13.282], [6.165, 7.165, 13.448], [3.128, 0.082, 13.428], [2.9, 7.115, 13.488], [6.003, 0.041, 13.493], [2.952, 3.526, 13.488], [1.396, 5.277, 14.688], [1.458, 1.738, 14.741], [1.481, 8.969, 14.754], [4.54, 5.279, 14.87], [4.54, 1.844, 14.729], [4.526, 8.841, 14.751], [6.094, 3.508, 16.151], [6.007, 10.689, 16.164], [6.081, 7.096, 16.137], [2.957, 3.523, 16.169], [3.054, 10.709, 16.152], [2.966, 7.062, 16.137], [1.44, 5.299, 17.486], [1.447, 1.757, 17.535], [1.456, 8.908, 17.466], [4.534, 5.243, 17.6], [4.531, 1.828, 17.594], [4.514, 8.866, 17.498], [6.085, 3.526, 18.968], [6.022, 10.667, 18.887], [6.024, 7.085, 18.84], [2.956, 3.527, 18.956], [3.034, 10.691, 18.886], [3.037, 7.055, 18.84]]}, "structure_relaxed_in_r2scan": {"lattice_angstrom": [[6.152, 0.0, 0.0], [0.0, 10.655, 0.0], [2.639, 3.44, 35.97]], "species": ["Au", "Au", "Au", "Au", "Au", "Au", "Cu", "Cu", "Cu", "Cu", "Cu", "Cu", "Au", "Au", "Au", "Au", "Au", "Au", "Au", "Si", "Si", "Si", "Si", "Si", "Si", "Si", "Si", "C", "C", "C", "C", "C", "C", "C", "C", "Si", "Si", "Si", "Si", "Si", "Si", "Si", "Si", "C", "C", "C", "C", "C", "C", "C", "C", "Si", "Si", "Si", "Si", "Si", "Si", "Si", "Si", "C", "C", "C", "C", "C", "C", "C", "C", "Si", "Si", "Si", "Si", "Si", "Si", "Si", "Si", "C", "C", "C", "C", "C", "C", "C", "C", "Si", "Si", "Si", "Si", "Si", "Si", "Si", "Si", "C", "C", "C", "C", "C", "C", "C", "C", "Si", "Si", "Si", "Si", "Si", "Si", "Si", "Si", "C", "C", "C", "C", "C", "C", "C", "C", "Si", "Si", "Si", "Si", "Si", "Si", "Si", "Si", "C", "C", "C", "C", "C", "C", "C", "C", "Si", "Si", "Si", "Si", "Si", "Si", "Si", "Si", "C", "C", "C", "C", "C", "C", "C", "C", "Si", "Si", "Si", "Si", "Si", "Cu", "Cu", "Cu", "Cu", "Cu", "Cu", "Au", "Au", "Au", "Au", "Au", "Au", "Cu", "Cu", "Cu", "Cu", "Cu", "Cu", "Au", "Au", "Au", "Au", "Au", "Au", "Cu", "Cu", "Cu", "Cu", "Cu", "Cu", "Au", "Au", "Au", "Au", "Au", "Au", "Cu", "Cu", "Cu", "Cu", "Cu", "Cu"], "cartesian_positions_angstrom": [[5.044, 5.368, -15.767], [4.946, 1.916, -15.706], [4.911, 8.986, -15.633], [1.934, 5.495, -15.673], [1.92, 1.755, -15.561], [1.921, 9.007, -15.468], [0.431, 3.67, -14.516], [0.242, 7.162, -14.445], [3.5, 3.704, -14.496], [0.033, 0.148, -14.333], [3.668, 7.04, -14.368], [3.58, 0.155, -14.136], [4.941, 2.247, -12.848], [5.48, 5.313, -12.81], [4.912, 8.724, -12.756], [2.38, 5.295, -12.793], [1.908, 2.518, -12.765], [1.931, 7.996, -12.715], [1.591, 10.572, -12.388], [4.648, 2.64, -10.482], [6.099, 5.328, -10.46], [4.629, 8.055, -10.435], [3.031, 5.329, -10.45], [0.049, 10.625, -10.369], [1.568, 2.663, -10.395], [1.558, 7.989, -10.357], [3.018, 10.639, -10.335], [4.611, 0.857, -9.833], [4.57, 6.251, -9.83], [0.013, 3.552, -9.811], [3.117, 3.552, -9.807], [1.494, 6.205, -9.782], [0.027, 8.873, -9.724], [3.086, 8.883, -9.72], [1.528, 0.918, -9.672], [4.597, 6.23, -7.912], [0.005, 3.559, -7.906], [3.096, 3.558, -7.903], [4.614, 0.882, -7.889], [1.518, 6.208, -7.885], [0.008, 8.877, -7.846], [3.081, 8.88, -7.843], [1.533, 0.897, -7.814], [4.623, 4.454, -7.274], [1.547, 4.433, -7.267], [6.138, 7.098, -7.252], [3.061, 7.098, -7.254], [3.088, 1.787, -7.253], [6.137, 1.79, -7.251], [4.62, 9.772, -7.24], [1.542, 9.771, -7.222], [3.072, 7.102, -5.356], [4.617, 9.77, -5.348], [3.083, 1.781, -5.353], [4.617, 4.446, -5.366], [-0.006, 7.101, -5.354], [1.539, 9.767, -5.339], [-0.008, 1.78, -5.352], [1.54, 4.438, -5.363], [4.609, 6.216, -4.725], [0.0, 8.877, -4.719], [4.613, 0.887, -4.718], [0.0, 3.553, -4.729], [1.535, 6.214, -4.727], [3.078, 8.879, -4.72], [1.538, 0.893, -4.725], [3.08, 3.554, -4.73], [4.614, 6.215, -2.832], [0.0, 8.879, -2.832], [4.614, 0.888, -2.832], [0.0, 3.552, -2.832], [1.538, 6.215, -2.832], [3.076, 8.879, -2.832], [1.538, 0.888, -2.832], [3.076, 3.552, -2.832], [6.152, 5.327, -2.209], [1.538, 7.991, -2.209], [0.0, 0.0, -2.209], [1.538, 2.664, -2.209], [3.076, 5.327, -2.209], [4.614, 7.991, -2.209], [3.076, 10.655, -2.209], [4.614, 2.664, -2.209], [6.152, 5.327, -0.315], [1.538, 7.991, -0.315], [0.0, 0.0, -0.315], [1.538, 2.664, -0.315], [3.076, 5.327, -0.315], [4.614, 7.991, -0.315], [3.076, 10.655, -0.315], [4.614, 2.664, -0.315], [4.614, 6.215, 0.315], [0.0, 8.879, 0.315], [4.614, 0.888, 0.315], [0.0, 3.552, 0.315], [1.538, 6.215, 0.315], [3.076, 8.879, 0.315], [1.538, 0.888, 0.315], [3.076, 3.552, 0.315], [4.614, 6.215, 2.203], [0.0, 8.879, 2.203], [4.614, 0.888, 2.203], [0.0, 3.552, 2.203], [1.538, 6.215, 2.203], [3.076, 8.879, 2.203], [1.538, 0.888, 2.203], [3.076, 3.552, 2.203], [3.076, 7.103, 2.826], [4.614, 9.767, 2.826], [3.076, 1.776, 2.826], [4.614, 4.44, 2.826], [0.0, 7.103, 2.826], [1.538, 9.767, 2.826], [0.0, 1.776, 2.826], [1.538, 4.44, 2.826], [3.074, 7.106, 4.72], [4.614, 9.777, 4.715], [3.073, 1.766, 4.742], [4.609, 4.434, 4.718], [0.004, 7.098, 4.722], [1.536, 9.779, 4.718], [0.002, 1.76, 4.736], [1.541, 4.433, 4.721], [4.611, 6.213, 5.352], [-0.003, 8.875, 5.323], [4.613, 0.881, 5.382], [-0.005, 3.551, 5.326], [1.545, 6.207, 5.371], [3.076, 8.882, 5.324], [1.539, 0.88, 5.384], [3.078, 3.55, 5.36], [3.071, 8.924, 7.196], [4.617, 6.214, 7.233], [0.023, 3.526, 7.198], [6.147, 8.914, 7.194], [1.545, 6.212, 7.272], [3.05, 3.511, 7.259], [4.615, 0.847, 7.321], [1.535, 0.881, 7.342], [1.535, 8.008, 7.795], [4.605, 8.002, 7.802], [0.001, 5.323, 7.85], [4.623, 2.657, 7.842], [1.519, 2.668, 7.85], [3.092, 5.306, 7.889], [3.075, 10.631, 7.9], [6.153, 10.621, 7.888], [1.511, 8.396, 9.602], [4.891, 2.887, 9.664], [4.583, 8.238, 9.642], [5.991, 5.074, 9.713], [3.297, 5.115, 9.752], [1.141, 3.03, 9.788], [0.137, 10.421, 9.885], [3.038, 10.34, 9.908], [0.073, 7.111, 10.908], [2.908, 7.107, 10.932], [3.139, 3.237, 11.09], [4.748, 1.316, 11.559], [1.477, 1.386, 11.821], [1.391, 5.004, 11.796], [4.582, 9.07, 11.95], [1.506, 9.179, 11.995], [4.567, 5.457, 12.14], [6.02, 3.382, 13.202], [6.248, 7.141, 13.434], [3.17, 0.075, 13.43], [2.817, 7.082, 13.451], [5.984, 0.009, 13.507], [3.023, 3.537, 13.484], [1.396, 5.214, 14.686], [1.464, 1.754, 14.715], [1.498, 8.976, 14.746], [4.556, 5.344, 14.822], [4.563, 1.85, 14.735], [4.526, 8.738, 14.722], [6.085, 3.511, 16.13], [6.007, 10.681, 16.148], [6.145, 7.091, 16.148], [2.985, 3.523, 16.142], [3.086, 10.704, 16.125], [2.93, 7.052, 16.143], [1.453, 5.261, 17.498], [1.458, 1.77, 17.542], [1.476, 8.925, 17.477], [4.542, 5.259, 17.561], [4.54, 1.811, 17.593], [4.52, 8.876, 17.492], [6.064, 3.518, 18.97], [6.061, 10.664, 18.916], [6.031, 7.091, 18.863], [3.0, 3.51, 18.971], [3.032, 10.704, 18.921], [3.063, 7.049, 18.864]]}}], "notes_on_the_results": {"notes": ["the search could add or remove atoms at the chemical potentials given, as if from a reservoir, and the interface energy includes what that gained; had the two crystals been their only source, with pure elements left over, the same cells would give 2.04 J/m², or less if those elements reacted in turn"]}, "run_times": ["structure search with the learned potential PET-MAD, 3 runs (173 to 194 atoms): 766 to 1,146 s each on 16 vCPUs (AMD EPYC).", "r²SCAN relaxation in our DFT code, 3 runs (173 to 194 atoms): 256 to 528 s each on 16 vCPUs (AMD EPYC, Intel Xeon).", "r²SCAN single point in our DFT code (173 atoms): 646 s on 16 vCPUs (AMD EPYC).", "r²SCAN single point in our DFT code, 2 runs (173 to 194 atoms): 293 to 303 s each on 16 vCPUs (AMD EPYC)."]}